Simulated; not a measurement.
{"formula": "Pd5Au2Bi", "space_group": "I4/mmm", "property": "Mössbauer parameters", "of": {"nucleus": "197Au"}, "method": {"name": "r²SCAN", "program": "dft", "known_error": "Those of linear gold(I) were 11 to 38% too small, and those of square-planar gold(III) up to 1.9 mm/s off, most of all where the measured one is near zero."}, "notes": ["Spin–orbit coupling is left out, which can move the gradients at and beside Au and Bi. In our tests it moved some heavy elements' by next to nothing, and Bi's in Bi₂Se₃ by over half."], "values": {"sites": {"Au": {"isomer_shift_mm_per_s": null, "quadrupole_splitting_mm_per_s": 0.26, "Vzz_1e21_V_per_m2": 2.42, "asymmetry": 0, "Vzz_axis": "along c"}}}, "structure": {"cell": {"a": 4.146, "c": 15.495}, "sites": [["Pd", "2a", 0, 0, 0], ["Pd", "8g", 0, 0.5, 0.1262], ["Au", "4e", 0, 0, 0.2488], ["Bi", "2b", 0, 0, 0.5]], "relaxed_in": "r²SCAN", "starting_structure": "a calculated one from the Alexandria database"}, "ground_state": {"method": "r²SCAN", "program": "dft", "energy_above_hull_meV_per_atom": 0, "magnetic_order": "none"}, "notes_on_the_results": {"notes": ["The parameters are for atoms at rest. Velocities are for the γ ray of 77.3 keV. The splitting has the sign of eQVzz, for the ground level's tabulated quadrupole moment Q of +547 mb (Stone, IAEA, INDC(NDS)-0833, 2021).", "At Au the isomer shift comes out as +0.36 mm/s.", "By Löwdin's projections in the DFT code, Au's d orbitals hold 9.74 electrons, and dxy + dx²−y² − (dxz + dyz)/2 − dz² is +0.01, with z along the axis of Vzz. These counts move charge from anions to cations, so they compare only between sites with like neighbours, and to about 0.03 electron. A positive imbalance makes Vzz more positive, but uneven p orbitals, which aren't counted, often outweigh it.", "The isomer shift is against a source in Pt, from the density at the nucleus by a straight line that is fitted to the measured shifts of 12 sites. It misses those by nearly a fifth of their range, so the shift isn't given as a value."]}, "run_times": {"this_property": ["r²SCAN single point with electric field gradients (8 atoms, 3,087 k-points): 84 s on 4 vCPUs (Intel Xeon).", "r²SCAN single point with electric field gradients on a coarser k-mesh as a check (8 atoms, 1,728 k-points): 82 s on 4 vCPUs (Intel Xeon).", "r²SCAN single point (8 atoms, 800 k-points): 20 s on 4 vCPUs (AMD EPYC).", "Together these used 12 vCPU-minutes."]}}